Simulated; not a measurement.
{"formula": "AgCuO2", "space_group": "C2/m", "property": "point defect", "of": {"defect": "Cu vacancy"}, "method": {"name": "r²SCAN supercell at one k-point, searched from several starting structures in PBEsol, corrected for its size, and set against HSE06's band edges", "program": "VASP 6.6.1, with our DFT code for the band edges and the permittivity, and pydefect 0.10.1 for the correction", "known_error": "This sort of defect wasn't checked systematically, but donors' levels deeper than 0.1 eV were 0.4 eV from measured ones on average, and anion vacancies' 0.6 eV; formation energies were 0.5 eV off for Schottky and Frenkel pairs, nearly all in halides, and a like calculation of neutral oxygen vacancies was 0.8 eV off; those tests had no host whose gap r²SCAN closes."}, "notes": ["Charges from +1 to −3 were calculated, in a supercell of 80 atoms whose images lie 10.2 Å apart. There, at one mean-value k-point, away from Γ, VASP relaxed 26 defect structures with PBEsol, and then, with r²SCAN, the best at each charge that the defect held. A relaxation stops, often at its first step in the second functional, once it is predicted to gain under 4 meV more in the first or 8 meV in the second, and that gain is counted. One that runs out of steps may have up to 50 meV left. The size correction (after Kumagai and Oba) uses a static permittivity of 6 to 22 by axis, from our DFT code's perturbation theory with r²SCAN. That functional gives this crystal next to no gap, so the permittivity is a rough one, from a coarse k-mesh that avoids the points of high symmetry, and with the response to a field in HSE06.", "At the higher charges, the vacancy's holes can bond the anions around it in many ways. So further starting structures brought those anions together, or moved one towards the empty site. The most promising new structures, if any, were also relaxed in r²SCAN, and count where it finds them clearly lower. A still lower one isn't ruled out.", "The remaining notes are on the crystal's structure and ground state.", "A real form can lie above another if it is made at high pressure or temperature. DFT can also misrank two forms, as r²SCAN puts rutile above anatase, and hcp Co above bcc.", "r²SCAN binds monovalent Cu in oxides too weakly against divalent Cu and the metal, by about 0.1 eV for each Cu atom in our test against measurement. So it makes Cu₂O unstable against CuO and Cu, though the real one is stable."], "caution": "Some of these results are doubtful; see the notes after them.", "structure": {"cell": {"a": 6.18, "b": 2.781, "c": 5.909, "beta": 108.84}, "sites": [["Ag", "2a", 0, 0, 0], ["Cu", "2d", 0, 0.5, 0.5], ["O", "4i", 0.1324, 0, 0.7047]], "relaxed_in": "r²SCAN", "starting_structure": "a measured one from the Crystallography Open Database"}, "values": {"host_band_gap_eV": 0.89, "stable_charges": [1, -1], "transition_levels": [{"charges": "+1/-1", "above_valence_band_eV": 0.41, "below_conduction_band_eV": 0.48}], "formation_energy_with_fermi_level_at_valence_band_top_eV": {"+1": 2.81, "-1": 3.63, "-3": 5.45}, "formation_energy_with_fermi_level_in_mid_gap_eV": 3.19, "growth_for_these_energies": {"chemical_potentials_from_elements_at_0_K_eV": {"Cu": -1.22}, "in_equilibrium_with": ["solid Ag₃O from the Materials Project", "solid Ag₂Cu₂O₃ from the Materials Project"]}}, "ground_state": {"method": "r²SCAN", "program": "our DFT code", "energy_above_hull_meV_per_atom": 28, "magnetic_order": "none"}, "notes_on_the_results": {"notes": ["Aligned by the mean electrostatic potential, HSE06's valence-band top lies 0.77 eV below r²SCAN's, and its conduction-band bottom 0.18 eV above r²SCAN's, whose bands overlap by 0.06 eV with the supercell's settings. Since its bands meet or nearly do, r²SCAN's edges needn't be the same states as HSE06's, so whatever rests on them is rough. Unless it is said below, a deep level stays put while those edges move, so its depth changes by that edge's shift.", "The level (+1/−1) takes more than one electron at once (negative U), and there the charge 0 lies 0.31 eV higher by a hydrogen-like estimate.", "At a charge of −1, its 4 nearest O (at first 1.85 Å away) move by up to 0.2 Å outwards and 0.4 Å inwards, and two O have formed a bond of 1.46 Å. At a charge of +1, its 4 nearest O (at first 1.85 Å away) move about 0.4 Å inwards, and 4 atoms have between them formed 2 O–O bonds of 1.47 Å.", "At a charge of −3 it or the atoms near it can rearrange, but the best such structure that was found misses being stable by 0.05 eV where it comes nearest: its 4 nearest O (at first 1.85 Å away) move about 0.25 Å outwards.", "By these energies the crystal can't form from O₂ at 1000 K and 1 bar (−1.10 eV for O), so the growth that needs the least of that gas is taken, whether or not it is the best.", "The size correction reaches 1.5 eV, so the energy at a charge of −3 is less sure. The level (+1/−1) lies inside r²SCAN's own valence band, and would leave the gap if it moved with that edge to HSE06's.", "The remaining notes are on the crystal's structure and ground state.", "The crystal lies 28 meV per atom above another structure of this formula, in space group P6_3/mmc.", "The ground state's bands, in r²SCAN, touch or overlap only slightly, and that functional can close a real gap."]}, "run_times": {"this_property": ["Our DFT code, r²SCAN single point (4 atoms, 192 k-points): 5 s on 4 vCPUs (AMD EPYC).", "Our DFT code, r²SCAN single point (4 atoms, 4,608 k-points): 12 s on 16 vCPUs (AMD EPYC).", "Our DFT code, HSE06 single point with band energies (4 atoms, 300 k-points, bands at 6 k-points): 68 s on 16 vCPUs (AMD EPYC).", "Our DFT code, HSE06 single point (4 atoms, 300 k-points): 33 s on 16 vCPUs (AMD EPYC).", "Our DFT code, r²SCAN single point with band energies (4 atoms, 432 k-points, bands at 4 k-points): 7 s on 4 vCPUs (AMD EPYC).", "Our DFT code, r²SCAN DFPT permittivity and Born charges with their ground state, stopped by an error (4 atoms, 192 k-points): 45 s on 16 vCPUs (AMD EPYC).", "Our DFT code, HSE06 DFPT permittivity and Born charges with their ground state (4 atoms, 192 k-points): 8.1 min on 16 vCPUs (AMD EPYC).", "Our DFT code, r²SCAN DFPT Γ-point phonons with their ground state (4 atoms, 192 k-points): 5.2 min on 4 vCPUs (AMD EPYC).", "pydefect, finite-size charge corrections, 26 runs: 2 to 5 s each on 4 vCPUs (Intel Xeon), summing to 66 s.", "Its runs, timed or not, include those on the perfect crystal, and any on an element, but not those behind its hull of competing phases."]}}